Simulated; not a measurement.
{"film": "amorphous In–Ga oxide (In:Ga = 1:1)", "defect": "an oxygen vacancy", "method": "Plane-wave PAW DFT in VASP 6.6.1, with the potentials In_d, Ga_d_GW, Zn, O and H, at 450 eV, in a periodic amorphous cell of about 72 metal atoms, made self-consistent at the one k-point (¼, ¼, ¼). Each run begins with a rough one in PBEsol, which in a charged cell gives a BRMIX warning, as it starts from neutral atoms. Every run is a single point at a structure that r²SCAN relaxed in our DFT code, in a cell that a learned potential had quenched. A defect's structure is a minimum from a search about one site. It needn't be the lowest there, nor its charge the stable one. The cell has one defect for about 100 O, and a uniform background cancels any charge. Its O are matched to the perfect film's by the least movement, which also names any vacant site, and a distance from the defect is from the nearest of that site and its H. r²SCAN and LAK are meta-GGAs, and HSE06 is a screened hybrid. A shift is a core electron's binding energy, as XPS sees it, less its element's mean in the perfect cell. An initial-state shift has no hole, and is that of the depth of r²SCAN's 1s level, for the metals too. A shift with the hole comes from the cost in total energy of taking an electron from one atom's O 1s, In 3d, Ga 2p or Zn 2p shell and out of the cell, while the valence electrons relax, without spin, and the atoms and the other core electrons are held. That cost less the 1s level's depth is set against its mean over eight O, or two atoms of that metal, drawn at random from the perfect cell, and the difference is added to the initial-state shift. A defect's cell is aligned with the perfect one on the levels of the half of the atoms that lie furthest from the defect. The atoms described are any hydroxyl's O, the nearest metal to any H on metal and, where electrons are trapped, the nearby metal or pair of metals whose spheres gain most s electrons in r²SCAN. Beside an H, those must also match the metals that hold the electrons in our DFT code. If that leaves no O or no metal, the most changed one is added, which is that within 4 Å whose 1s level the defect moves most, up or down. In, Ga and Zn count as bonded to O within 2.65, 2.35 and 2.5 Å, and to H within 2.45, 2.2 and 2.25, and H to O within 1.3.", "film's_making": "The film is modelled by 8 cubic, periodic and stoichiometric cells of 180 atoms, with no surface and no hydrogen of their own. A learned potential cooled each from a melt, at 10 K/ps from 1,900 to 700 K, at no pressure. r²SCAN relaxed the cells to zero pressure, though a cube keeps a shear stress of about 1 GPa, and aged them: it put a vacancy (neutral, and +2) or a proton at each O, or a hydride beside each metal atom, relaxed, undid that and relaxed again, and kept any form that was over 0.04 eV lower with no O–O or metal–metal bond. A wider search can still find lower ones. A sputtered or ALD film isn't made so, and its structure may differ.", "known_errors": "An initial-state shift can have the wrong sign beside a defect: in our first 450 or so defects, r²SCAN's hole added 0.4 to 1.0 eV at a hydroxyl, and took 0.3 to 1.0 eV from a metal with trapped electrons, 0.2 ± 0.1 from a hydride's metal and 0.1 ± 0.2 from an O beside a vacancy. Beside a charged defect that was alone, with no free carriers, the shifts would be roughly 0.2 eV higher for each positive charge and lower for each negative one, which can be 100% of them, and that isn't added. The few drawn atoms leave the zero of the shifts with a hole unsure by about 0.04 eV, or 8% of a shift of 0.5 eV. In five defects' cells, a cutoff of 600 eV or four k-points moved r²SCAN's shifts by at most 0.01 eV, or 2% of their mean size. Between gases, such shifts were within about 5% of those of PySCF with all electrons, though each metal had only two or three gases. No larger cell was tried, and no second code has repeated a film.", "lab_check": "Against hydroxyls' measured O 1s shifts in eight crystalline hydroxides and oxyhydroxides, r²SCAN's were 14% (0.16 eV) off on average, mostly too small, which passes our bar of 25%. LAK's and HSE06's were 12% off. In amorphous InGaZnO₄, ZnGa₂O₄ and ZnAl₂O₄, seven separations of O 1s from a metal's line, less the same in that metal's own oxide, were 92% (0.23 eV) off in r²SCAN, which misses that bar, though the sources themselves scatter by 0.1 to 0.3 eV. The shifts of metal–metal bonds in GaSe and InSe had the right sign and were 33% too small, but are too few for a test. No shift at a vacancy or a hydride was checked.", "series": "XPS shifts: oxygen vacancies in amorphous In–Ga oxide (In:Ga = 1:1)", "cell": {"name": "cell 1, site 140", "atoms_with_no_defect": "In36 Ga36 O108", "side_Å": 13.14, "film's_density_g/cm³": 6.02}, "charge": "+2", "metals_about_the_vacant_site_in_the_perfect_film": "InGa2", "atoms_within_4_Å_of_the_defect_or_described_below,_by_their_numbers_in_this_cell,_xyz_in_Å": "the vacant site: 0.00 0.00 0.00; Ga 47: 1.43 -0.86 0.79; O 158: 1.85 0.65 -0.15; O 125: 0.07 -0.42 2.03; O 174: -1.92 0.65 -1.01; In 24: 0.53 2.18 -0.47; O 91: 0.56 -2.50 0.64; Ga 54: -2.31 -1.15 -0.69; Ga 52: -0.80 1.13 2.49; O 176: 0.62 1.46 -2.45; O 133: -0.08 2.56 1.54; O 123: -1.37 -1.66 -2.17; O 113: -2.28 -1.79 1.01; In 22: -1.00 0.26 -3.03; Ga 44: -0.66 -2.20 2.25; O 119: 1.69 -1.62 -2.27; In 20: 2.51 0.41 -2.28; O 168: -2.61 0.99 2.02; O 150: 3.12 -1.44 1.05; O 118: -1.17 3.27 -0.92; Ga 65: -3.04 2.12 -1.14", "about_this_form": ["The film doesn't go back once this defect is undone, so its changes include a lasting rearrangement."], "atoms": [{"line": "O 1s of atom 119", "is": "the most changed O within 4 Å", "neighbours_(and_how_many_O_each_metal_has)": "Ga at 1.87 Å (4 O), In at 2.15 Å (6 O), In at 2.19 Å (6 O)", "from_the_defect_Å": 3.26, "in_the_perfect_film": "Ga at 1.92 Å (4 O), Ga at 2.09 Å (5 O), In at 2.25 Å (6 O), In at 2.28 Å (6 O)", "moved_from_there_Å": 0.49, "initial-state_shift_in_r²SCAN_eV": -0.73, "of_which_the_change_from_the_perfect_film_eV": -0.56, "shift_with_the_hole_eV": {"r²SCAN": -0.83, "LAK": -0.83, "HSE06": -0.86}}, {"line": "In 3d of atom 20", "is": "the most changed metal within 4 Å", "neighbours": "O at 2.05, 2.14, 2.16, 2.19, 2.22 and 2.24 Å; nearest metal Ga at 2.91 Å", "from_the_defect_Å": 3.42, "in_the_perfect_film": "O at 2.05, 2.16, 2.19, 2.20, 2.22 and 2.25 Å; nearest metal Ga at 2.96 Å", "moved_from_there_Å": 0.24, "initial-state_shift_in_r²SCAN_eV": -0.68, "of_which_the_change_from_the_perfect_film_eV": -0.44, "shift_with_the_hole_eV": {"r²SCAN": -0.64, "LAK": -0.66, "HSE06": -0.67}}], "other_atoms_within_4_Å": {"columns": "the atom (and its neighbours), its distance from the defect in Å, its initial-state shift in r²SCAN, and the change in that from the perfect film, in eV", "rows": ["Ga 47 (4 O) 1.85 -0.30 -0.03", "O 158 (In2Ga, was In4) 1.97 -0.10 0.11", "O 125 (Ga3) 2.07 0.19 0.43", "O 174 (InGa2, was In2Ga2) 2.27 0.21 0.07", "In 24 (5 O, was 6 O) 2.29 0.02 0.11", "O 91 (Ga3) 2.64 -0.10 0.06", "Ga 54 (4 O) 2.67 0.13 0.31", "Ga 52 (4 O) 2.85 -0.13 -0.03", "O 176 (In4) 2.92 0.39 0.04", "O 133 (In3Ga) 2.99 0.41 0.01", "O 123 (In2Ga) 3.06 -0.51 -0.10", "O 113 (InGa3, was InGa2) 3.07 0.20 0.03", "In 22 (6 O) 3.20 -0.26 -0.18", "Ga 44 (6 O) 3.22 -0.04 0.05", "O 168 (InGa2) 3.45 -0.04 -0.12", "O 150 (InGa2) 3.59 -0.79 -0.29", "O 118 (In2Ga2) 3.60 0.17 0.03", "Ga 65 (5 O) 3.88 -0.14 -0.05"]}, "initial-state_shifts_in_r²SCAN_of_the_cell's_107_O": {"mean_change_from_the_perfect_film_of_the_12_within_4_Å_eV": -0.02, "greatest_eV": {"here": 1.22, "at_the_same_sites_in_the_perfect_film": 0.97}, "number_over_+0.8_eV": {"here": 3, "at_the_same_sites_in_the_perfect_film": 2}}, "rough_addition_to_the_shifts_beside_the_defect_if_it_were_alone,_with_no_background_or_free_carriers,_as_a_point_charge_in_the_film's_calculated_static_permittivity_eV": 0.4, "mean_seconds_for_one_hole_on_16_vCPUs,_with_the_last_two_starting_from_r²SCAN's_orbitals": {"the start in PBEsol": 268, "r²SCAN": 368, "LAK": 534, "HSE06": 2776}, "run_times": ["r²SCAN ground state, with core levels and field gradients, in VASP, 2 runs (179 to 180 atoms): 674 to 832 s each on 16 vCPUs (AMD EPYC).", "single points with a core hole in r²SCAN, then LAK, then HSE06, in VASP, 2 runs (179 atoms): 3,505 to 4,389 s each on 16 vCPUs (AMD EPYC, Intel Xeon).", "LAK ground state, with core levels and field gradients, in VASP (179 atoms): 835 s on 16 vCPUs (AMD EPYC).", "HSE06 ground state, with core levels and field gradients, in VASP (179 atoms): 2,054 s on 16 vCPUs (Intel Xeon)."]}